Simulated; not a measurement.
{"formula": "C16H17NO3", "space_group": "P-1", "property": "electric field gradients and quadrupole couplings", "method": {"name": "r²SCAN+rVV10", "program": "dft", "known_error": "In our tests on 74 crystals, 83 quadrupole couplings of various elements lay typically 10% from the measured ones, and within 25% four times in five, though small ones can be far off."}, "notes": ["The gradients are for atoms at rest. Vzz is the tensor's principal value of largest size. A coupling is the size of eQVzz/h, for the isotope's tabulated quadrupole moment Q (Stone, IAEA, INDC(NDS)-0833, 2021). A site's number counts its element's sites in the structure's order.", "Our tests had no ²H, and no ¹⁴N in a molecule. Where water or a CH₃, NH₃ or NH₄ group turns, a measured coupling is an average, and can be far smaller.", "The remaining notes are on the crystal's structure and ground state.", "In a crystal of molecules, the gap in r²SCAN+rVV10 was typically 35 to 45% narrower than by G₀W₀ in our tests."], "caution": "Some of these results are doubtful; see the notes after them.", "structure": {"cell": {"a": 5.934, "b": 9.353, "c": 11.922, "alpha": 93.5, "beta": 97.86, "gamma": 102.33}, "sites": [["C", "2i", 0.0231, 0.2508, 0.4863], ["C", "2i", 0.1025, 0.8812, 0.5971], ["C", "2i", 0.145, 0.6956, 0.4439], ["C", "2i", 0.2422, 0.4876, 0.8624], ["C", "2i", 0.3056, 0.8442, 0.6745], ["C", "2i", 0.3035, 0.3644, 0.1599], ["C", "2i", 0.3205, 0.9967, 0.8491], ["C", "2i", 0.324, 0.1768, 0.007], ["C", "2i", 0.3277, 0.7868, 0.0845], ["C", "2i", 0.3508, 0.6171, 0.9294], ["C", "2i", 0.3545, 0.6656, 0.5207], ["C", "2i", 0.3649, 0.4326, 0.7854], ["C", "2i", 0.4087, 0.4942, 0.2258], ["C", "2i", 0.4233, 0.3065, 0.0807], ["C", "2i", 0.4411, 0.1307, 0.9263], ["C", "2i", 0.4776, 0.7992, 0.6035], ["H", "2i", 0.016, 0.0819, 0.351], ["H", "2i", 0.0535, 0.5964, 0.3889], ["H", "2i", 0.1032, 0.3401, 0.4387], ["H", "2i", 0.0697, 0.429, 0.8736], ["H", "2i", 0.166, 0.2227, 0.5423], ["H", "2i", 0.1285, 0.3046, 0.1666], ["H", "2i", 0.174, 0.9733, 0.5501], ["H", "2i", 0.1503, 0.1149, 0.014], ["H", "2i", 0.2053, 0.7788, 0.387], ["H", "2i", 0.2359, 0.7518, 0.7217], ["H", "2i", 0.2834, 0.3296, 0.7346], ["H", "2i", 0.2954, 0.5733, 0.5701], ["H", "2i", 0.3149, 0.5408, 0.2851], ["H", "2i", 0.3755, 0.2249, 0.3411], ["H", "2i", 0.4212, 0.9696, 0.2475], ["H", "2i", 0.4523, 0.1085, 0.4439], ["H", "2i", 0.4776, 0.632, 0.4701], ["O", "2i", 0.1368, 0.9189, 0.8688], ["O", "2i", 0.2074, 0.812, 0.1552], ["O", "2i", 0.2327, 0.6657, 0.0083], ["N", "2i", 0.4191, 0.9672, 0.7577]], "relaxed_in": "r²SCAN+rVV10", "starting_structure": "a measured one from the Crystallography Open Database"}, "values": {"sites": {"C1": {"Vzz_1e21_V_per_m2": -0.26, "asymmetry": 0.68}, "C2": {"Vzz_1e21_V_per_m2": -0.57, "asymmetry": 0.45}, "C3": {"Vzz_1e21_V_per_m2": -0.32, "asymmetry": 0.46}, "C4": {"Vzz_1e21_V_per_m2": 2.58, "asymmetry": 0.3}, "C5": {"Vzz_1e21_V_per_m2": 2.84, "asymmetry": 0.14}, "C6": {"Vzz_1e21_V_per_m2": 3.37, "asymmetry": 0.25}, "C7": {"Vzz_1e21_V_per_m2": 3.12, "asymmetry": 0.32}, "C8": {"Vzz_1e21_V_per_m2": 4.91, "asymmetry": 0.2}, "C9": {"Vzz_1e21_V_per_m2": -3.61, "asymmetry": 0.38}, "C10": {"Vzz_1e21_V_per_m2": -3.95, "asymmetry": 0.29}, "C11": {"Vzz_1e21_V_per_m2": -0.47, "asymmetry": 0.86}, "C12": {"Vzz_1e21_V_per_m2": 3.3, "asymmetry": 0.09}, "C13": {"Vzz_1e21_V_per_m2": 2.65, "asymmetry": 0.15}, "C14": {"Vzz_1e21_V_per_m2": 2.13, "asymmetry": 0.24}, "C15": {"Vzz_1e21_V_per_m2": -1.45, "asymmetry": 0.7}, "C16": {"Vzz_1e21_V_per_m2": -0.54, "asymmetry": 0.53}, "H1": {"Vzz_1e21_V_per_m2": 2.75, "asymmetry": 0.02, "isotope": "2H", "quadrupole_coupling_size_MHz": 0.19, "highest_NQR_line_MHz": 0.143}, "H2": {"Vzz_1e21_V_per_m2": 2.74, "asymmetry": 0.03, "isotope": "2H", "quadrupole_coupling_size_MHz": 0.189, "highest_NQR_line_MHz": 0.143}, "H3": {"Vzz_1e21_V_per_m2": 2.7, "asymmetry": 0.01, "isotope": "2H", "quadrupole_coupling_size_MHz": 0.187, "highest_NQR_line_MHz": 0.141}, "H4": {"Vzz_1e21_V_per_m2": 2.81, "asymmetry": 0.05, "isotope": "2H", "quadrupole_coupling_size_MHz": 0.194, "highest_NQR_line_MHz": 0.148}, "H5": {"Vzz_1e21_V_per_m2": 2.77, "asymmetry": 0.02, "isotope": "2H", "quadrupole_coupling_size_MHz": 0.192, "highest_NQR_line_MHz": 0.145}, "H6": {"Vzz_1e21_V_per_m2": 2.73, "asymmetry": 0.06, "isotope": "2H", "quadrupole_coupling_size_MHz": 0.188, "highest_NQR_line_MHz": 0.144}, "H7": {"Vzz_1e21_V_per_m2": 2.73, "asymmetry": 0.02, "isotope": "2H", "quadrupole_coupling_size_MHz": 0.188, "highest_NQR_line_MHz": 0.142}, "H8": {"Vzz_1e21_V_per_m2": 2.67, "asymmetry": 0.01, "isotope": "2H", "quadrupole_coupling_size_MHz": 0.184, "highest_NQR_line_MHz": 0.139}, "H9": {"Vzz_1e21_V_per_m2": 2.69, "asymmetry": 0.02, "isotope": "2H", "quadrupole_coupling_size_MHz": 0.186, "highest_NQR_line_MHz": 0.141}, "H10": {"Vzz_1e21_V_per_m2": 2.6, "asymmetry": 0.06, "isotope": "2H", "quadrupole_coupling_size_MHz": 0.18, "highest_NQR_line_MHz": 0.138}, "H11": {"Vzz_1e21_V_per_m2": 2.87, "asymmetry": 0.05, "isotope": "2H", "quadrupole_coupling_size_MHz": 0.199, "highest_NQR_line_MHz": 0.151}, "H12": {"Vzz_1e21_V_per_m2": 2.7, "asymmetry": 0.01, "isotope": "2H", "quadrupole_coupling_size_MHz": 0.187, "highest_NQR_line_MHz": 0.141}, "H13": {"Vzz_1e21_V_per_m2": 2.91, "asymmetry": 0.07, "isotope": "2H", "quadrupole_coupling_size_MHz": 0.201, "highest_NQR_line_MHz": 0.154}, "H14": {"Vzz_1e21_V_per_m2": 2.75, "asymmetry": 0.02, "isotope": "2H", "quadrupole_coupling_size_MHz": 0.19, "highest_NQR_line_MHz": 0.143}, "H15": {"Vzz_1e21_V_per_m2": 3.28, "asymmetry": 0.19, "isotope": "2H", "quadrupole_coupling_size_MHz": 0.227, "highest_NQR_line_MHz": 0.181}, "H16": {"Vzz_1e21_V_per_m2": 2.69, "asymmetry": 0.02, "isotope": "2H", "quadrupole_coupling_size_MHz": 0.186, "highest_NQR_line_MHz": 0.14}, "H17": {"Vzz_1e21_V_per_m2": 2.77, "asymmetry": 0.02, "isotope": "2H", "quadrupole_coupling_size_MHz": 0.192, "highest_NQR_line_MHz": 0.145}, "O1": {"Vzz_1e21_V_per_m2": -14.2, "asymmetry": 0.36, "isotope": "17O", "quadrupole_coupling_size_MHz": 8.79, "highest_NQR_line_MHz": 2.57}, "O2": {"Vzz_1e21_V_per_m2": -13.8, "asymmetry": 0.21, "isotope": "17O", "quadrupole_coupling_size_MHz": 8.52, "highest_NQR_line_MHz": 2.53}, "O3": {"Vzz_1e21_V_per_m2": 15.2, "asymmetry": 0.12, "isotope": "17O", "quadrupole_coupling_size_MHz": 9.4, "highest_NQR_line_MHz": 2.81}, "N": {"Vzz_1e21_V_per_m2": -7.05, "asymmetry": 0.27, "Vzz_axis": "at 89° to the line to its nearest atom, an H", "isotope": "14N", "quadrupole_coupling_size_MHz": 3.48, "highest_NQR_line_MHz": 2.85}}}, "ground_state": {"method": "r²SCAN+rVV10", "program": "dft", "energy_above_hull_meV_per_atom": 146, "magnetic_order": "none"}, "notes_on_the_results": {"notes": ["By Löwdin's projections, N's p orbital along the axis of Vzz holds 1.60 electrons, and the two across it 1.24 each on average. These counts move charge from anions to cations, so they compare only between sites with like neighbours, and to about 0.03 electron. In our tests such counts followed large changes of a gradient, but not always those of about 10%.", "Where the asymmetry is near 1, Vzz's sign and axis say little."]}, "run_times": {"this_property": ["r²SCAN+rVV10 single point with electric field gradients (74 atoms, 72 k-points): 40 s on 16 vCPUs (Intel Xeon).", "r²SCAN+rVV10 single point (74 atoms, 72 k-points): 83 s on 16 vCPUs (Intel Xeon).", "Together these used 33 vCPU-minutes."]}}